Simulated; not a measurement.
{"property": "binding energies and charge levels of a defect pair", "host": "wurtzite ZnO", "formula": "ZnO", "space_group": "P6_3mc", "defect": "S on a site of O next to Sn on a site of Zn", "symbol": "S_O–Sn_Zn", "method": "The defects' values and the gaps are calculated by DFT, and not measured. The main ones are the hybrid HSE06's, with PBE0's and r²SCAN's beside them where those were obtained. The program is the DFT code, a plane-wave PAW code, at 420 eV, with one mean-value k-point in each supercell. In every functional the cell is held at r²SCAN's lattice, and the host's sites and the distances between them are r²SCAN's. At each charge r²SCAN relaxed many starts in the small cell (sites, bonds made or broken, spins and random moves), and the best of those in the main cell. HSE06 then relaxed the best few at the charges that might be stable, with further starts where a carrier might settle on one atom. PBE0, whose gap is wider, relaxed HSE06's lowest states again. Charged cells have Kumagai and Oba's correction (Phys. Rev. B 89, 195205), by our own code, with the static permittivity. Band edges are the perfect crystal's in the same functional, a hybrid's from a coarse mesh plus r²SCAN's change to a fine one, and they aren't shifted to the measured gap. As a check of the size, r²SCAN's lowest structures were relaxed again in the large cell. There is no spin–orbit coupling, dispersion term or vibrational energy. Each run's spin is collinear and fixed. Open shells with no net spin were tried only on dangling bonds in a covalent crystal, or where some moments had turned over by themselves. Holes on separate anions were mostly tried only with parallel spins, so their net spin is undecided.", "known_error": "Against 60 measured levels of pairs, most of them in Si and none a deep one in an oxide, this method's HSE06 missed by 0.09 eV on average and by at most 0.42, so close levels or spins may be in the wrong order, and 14 of the 60 came out metastable or at or beyond a band's edge. Against 18 measured binding energies HSE06 missed by 0.21 eV on average and by at most 0.74, nearly always binding too strongly. Other functionals' values weren't checked against measurements. Levels in wide-gap oxides and nitrides are probably less sure, since they move with the share of exact exchange. The large cell moved about 95% of r²SCAN's levels and bindings by 0.09 eV or less, though it tends to move a layered host's further. Searching 61 defects again, with three times the random moves, found a lower state in HSE06 for 5 of them, by 0.2 to 0.5 eV, and at 7 of 183 stable charges.", "definitions": "The two parts are nearest neighbours of their kinds of site, and an interstitial lies beside its partner or on an atom beside it. A binding energy is the separate parts' energy less the pair's, so it's positive where they attract. At a fixed charge the parts share it in the cheapest way that their counted states allow, which may leave a hole (h⁺) or an electron (e⁻) to the crystal. At a given Fermi level each has its own stable charge, and electrons come and go at that level. A neutral defect is the lowest of its neutral state and its charged ones with their carriers given to the crystal, at the band's edge or self-trapped. Each charge has the lowest sites, shape and spin that were found for it, so a level may join states on unlike sites. Levels are thermodynamic. Stable charges, structures and unlabelled values are HSE06's. A level at or just beyond an edge is of a localised state, and may lie inside the real gap, above all where HSE06's is too narrow. Another functional's values are for the same charges, from its own valence band, and may lie outside its own gap. They're left out where no such state was obtained in it, or its lowest isn't counted. A state isn't counted if a carrier has over 30% of its weight spread on the far half of the atoms, so shallow, hydrogen-like levels are missing, and such a donor or acceptor shows as charged across the gap. Nor is one in which the host breaks down at an extreme charge, by joining its anions with more holes than the parts bring or by further atoms leaving their sites, though most that have a milder charge's shape do count, as do most pairs with v_O at +2. Such states weren't searched in full. A state's energy is its cell's less the perfect cell's, with its electrons exchanged at the valence band's top and no reservoir for its atoms. Its nearest atoms are in Å from its middle. An atom's moment is the spin in its share of the cell, which can be a neighbour's dangling bond's. A small v is a vacancy.", "notes_with_values_in_HSE06_unless_they_name_another_method": ["Some of these results are doubtful; see the notes after them."], "band_gap_eV": {"HSE06": 2.53, "PBE0": 3.21, "r2SCAN": 1.24}, "binding_energies": {"at_fixed_charge": [{"reaction": "S_O(0) + Sn_Zn(+2) → S_O–Sn_Zn(+2)", "binding_eV": {"HSE06": 0.06, "PBE0": 0.05, "r2SCAN": 0.0, "r2SCAN_in_the_large_cell": 0.03}}, {"reaction": "S_O(0) + Sn_Zn(+1) + e⁻ → S_O–Sn_Zn(0)", "binding_eV": {"HSE06": -0.13}}], "by_fermi_level_in_HSE06": [{"fermi_level": "the valence band's top", "reaction": "S_O(+2) + Sn_Zn(+2) + 2 e⁻ → S_O–Sn_Zn(+2)", "binding_eV": {"HSE06": -0.11}}, {"fermi_level": "mid-gap", "reaction": "S_O(0) + Sn_Zn(+2) → S_O–Sn_Zn(+2)", "binding_eV": {"HSE06": 0.06}}, {"fermi_level": "the conduction band's bottom", "reaction": "S_O(0) + Sn_Zn(+1) + e⁻ → S_O–Sn_Zn(0)", "binding_eV": {"HSE06": -0.13}}], "between_neutral_defects_in_HSE06": {"binding_eV": {"HSE06": -0.13}, "with_their_carriers_in_the_crystal": ["Sn_Zn(+1)"]}, "further_apart_in_r2SCAN": {"charge": 2, "about": "Some pairings beyond nearest neighbours, on the nearest pair's kinds of site, each relaxed once at its spin, with no search. A negative energy means that it's bound more strongly.", "pairings": [{"sites_apart_Å": 3.23, "energy_above_the_nearest_pair_eV": {"r2SCAN": -0.2}}, {"sites_apart_Å": 3.79, "energy_above_the_nearest_pair_eV": {"r2SCAN": -0.04}}, {"sites_apart_Å": 3.79, "energy_above_the_nearest_pair_eV": {"r2SCAN": 0.0}}, {"sites_apart_Å": 3.79, "energy_above_the_nearest_pair_eV": {"r2SCAN": 0.01}}, {"sites_apart_Å": 4.57, "energy_above_the_nearest_pair_eV": {"r2SCAN": 0.0}}, {"sites_apart_Å": 4.57, "energy_above_the_nearest_pair_eV": {"r2SCAN": 0.02}}, {"sites_apart_Å": 4.57, "energy_above_the_nearest_pair_eV": {"r2SCAN": 0.03}}]}}, "stable_charges_in_HSE06": [2, 0], "charge_transition_levels": [{"transition": "(+2/0)", "above_valence_band_eV": {"HSE06": 2.52, "PBE0": 2.89, "r2SCAN": 1.5, "r2SCAN_in_the_large_cell": 1.48}, "below_conduction_band_in_HSE06_eV": 0.02}], "levels_of_metastable_charges_between": [{"transition": "(+1/0)", "above_valence_band_eV": {"HSE06": 2.4, "r2SCAN": 1.41}, "below_conduction_band_in_HSE06_eV": 0.13}], "parts_alone": {"S_O": {"stable_charges_in_HSE06": [2, 0], "charge_transition_levels": [{"transition": "(+2/0)", "above_valence_band_eV": {"HSE06": 0.08, "PBE0": 0.45}, "below_conduction_band_in_HSE06_eV": 2.45}], "levels_of_metastable_charges_between": [{"transition": "(+2/+1)", "above_valence_band_eV": {"HSE06": 0.19, "PBE0": 0.58}, "below_conduction_band_in_HSE06_eV": 2.34}]}, "Sn_Zn": {"stable_charges_in_HSE06": [2, 1], "charge_transition_levels": [{"transition": "(+2/+1)", "above_valence_band_eV": {"HSE06": 2.31, "PBE0": 2.7, "r2SCAN": 1.24, "r2SCAN_in_the_large_cell": 1.18}, "below_conduction_band_in_HSE06_eV": 0.22}], "levels_at_or_just_beyond_an_edge_in_HSE06": [{"transition": "(+1/0)", "above_valence_band_eV": {"HSE06": 2.59, "PBE0": 2.96, "r2SCAN": 1.53, "r2SCAN_in_the_large_cell": 1.42}, "below_conduction_band_in_HSE06_eV": -0.06, "below_conduction_band_in_PBE0_eV": 0.25}]}}, "states": [{"method": "HSE06", "charge": 4, "stable_for_fermi_levels_eV": null, "net_spin_μB": 0, "structure": "One Sn lies 0.65 Å from a 4-fold site of Zn, with 4 O at 1.96 to 2.10 Å and 1 S at 2.50 Å. One S lies 0.63 Å from a 4-fold site of O, with 1 O at 1.69 Å, 2 Zn at 2.36 to 2.40 Å and 1 Sn at 2.50 Å. Those two atoms are 2.50 Å apart. Of the host's other atoms, these have drawn apart: O–Zn from 1.98 to 2.74 Å and Zn–O from 1.97 to 3.32 Å.", "energy_eV": {"HSE06": -3046.526}, "of_which_Kumagai_Oba_correction_eV": 3.249}, {"method": "HSE06", "charge": 2, "stable_for_fermi_levels_eV": [0.0, 2.52], "net_spin_μB": 0, "structure": "One S lies on a 4-fold site of O, with 3 Zn at 2.29 Å and 1 Sn at 2.40 Å. One Sn lies 0.54 Å from a 4-fold site of Zn, with 4 O at 1.99 to 2.13 Å and 1 S at 2.40 Å. Those two atoms are 2.40 Å apart. Of the host's other atoms, these have drawn apart: O–Zn from 1.98 to 2.85 Å.", "energy_eV": {"HSE06": -3047.845}, "of_which_Kumagai_Oba_correction_eV": 1.044, "nearest_atoms": ["S 0.00 0.00 1.20", "Sn 0.00 0.00 -1.20", "O 1.71 1.00 -1.36", "O -1.71 1.00 -1.36", "O 0.00 -1.98 -1.37", "O 0.00 0.01 -3.33", "Zn 1.84 1.07 2.03", "Zn 0.00 -2.14 2.02", "Zn -1.85 1.07 2.03"], "next_state_found": {"method": "HSE06", "higher_by_eV": {"HSE06": 0.32}, "net_spin_μB": 0, "structure": "One Sn lies on a 4-fold site of Zn, with 3 O at 1.96 to 1.97 Å and 1 S at 2.31 Å. One S lies on a 4-fold site of O, with 1 Sn at 2.31 Å and 3 Zn at 2.31 to 2.33 Å. Those two atoms are 2.31 Å apart."}}, {"method": "HSE06", "charge": 1, "stable_for_fermi_levels_eV": null, "net_spin_μB": 1, "structure": "One S lies on a 4-fold site of O, with 3 Zn at 2.29 to 2.31 Å and 1 Sn at 2.39 Å. One Sn lies 0.45 Å from a 4-fold site of Zn, with 3 O at 2.05 Å and 1 S at 2.39 Å. Those two atoms are 2.39 Å apart. Its largest moments, in μB, are 0.28 on Sn, 0.13 on O, 0.12 on O and 0.12 on O.", "energy_eV": {"HSE06": -3045.211}, "of_which_Kumagai_Oba_correction_eV": 0.371}, {"method": "HSE06", "charge": 0, "stable_for_fermi_levels_eV": [2.52, 2.53], "net_spin_μB": 0, "structure": "One S lies on a 4-fold site of O, with 3 Zn at 2.28 to 2.29 Å and 1 Sn at 2.46 Å. One Sn lies 0.65 Å from a 4-fold site of Zn, with 3 O at 2.15 to 2.17 Å and 1 S at 2.46 Å. Those two atoms are 2.46 Å apart.", "energy_eV": {"HSE06": -3042.814}, "of_which_Kumagai_Oba_correction_eV": 0, "nearest_atoms": ["S 0.00 1.16 -0.40", "Sn 0.00 -1.16 0.40", "O 1.86 -1.59 -0.60", "O -1.86 -1.59 -0.60", "O 0.00 -0.49 2.47", "Zn 1.82 2.34 0.29", "Zn -1.82 2.34 0.29", "Zn 0.00 1.28 -2.69"], "next_state_found": {"method": "HSE06", "higher_by_eV": {"HSE06": 0.28}, "net_spin_μB": 0, "structure": "One S lies on a 4-fold site of O, with 3 Zn at 2.27 Å and 1 Sn at 2.45 Å. One Sn lies 0.51 Å from a 4-fold site of Zn, with 3 O at 2.15 to 2.16 Å and 1 S at 2.45 Å. Those two atoms are 2.45 Å apart."}}], "search": {"charges_tried": [-2, -1, 0, 1, 2, 3, 4], "r2SCAN_relaxations_in_the_small_cell": 333, "r2SCAN_relaxations_in_the_main_cell": 20, "HSE06_relaxations": 7}, "host_crystal": {"lattice": "relaxed in r²SCAN", "primitive_cell_Å": ["3.2351 0.0000 0.0000", "-1.6176 2.8017 0.0000", "0.0000 0.0000 5.2112"], "atoms_Å": ["Zn 0.0000 1.8678 5.2096", "Zn 1.6176 0.9339 2.6040", "O 0.0000 1.8678 1.9767", "O 1.6176 0.9339 4.5823"], "static_permittivity_in_r2SCAN_xx_yy_zz": [8.8, 8.8, 9.7], "supercells": {"small": {"atoms": 72, "nearest_image_Å": 10}, "main": {"atoms": 140, "nearest_image_Å": 12.4, "matrix": [[2, 4, -1], [1, -3, -1], [-4, -3, -1]], "k_point": [0.23, -0.23, 0.25]}, "large": {"atoms": 280, "nearest_image_Å": 16}}}, "notes_on_the_results": {"notes_with_values_in_HSE06_unless_they_name_another_method": ["S_O(+2) has more of the host's atoms off their sites than at 0, so its further carriers may be held by the rearranged host as much as by the defect."]}, "run_times": ["search of many r²SCAN relaxations, four at a time, in the small cell, 10 runs (72 atoms): 676 to 1,291 s each on 16 vCPUs (AMD EPYC).", "r²SCAN relaxation, in the main cell, 28 runs: 40 to 246 s each on 8 vCPUs (AMD EPYC, Intel Xeon).", "HSE06 band edges, in the primitive cell (4 atoms): 8 s on 32 vCPUs (AMD EPYC).", "r²SCAN band edges, in the primitive cell, 2 runs (4 atoms): 5 to 10 s each on 32 vCPUs (AMD EPYC).", "HSE06 relaxation, in the main cell, 8 runs: 5 to 11 s each on one H100.", "r²SCAN relaxation, in the large cell: 57 s on 32 vCPUs (AMD EPYC).", "r²SCAN relaxation, in the large cell, 2 runs: 6 to 7 s each on one H100.", "PBE0 relaxation, in the main cell, 3 runs: 5 to 6 s each on one H100.", "PBE0 band edges, in the primitive cell (4 atoms): 7 s on 32 vCPUs (AMD EPYC)."]}